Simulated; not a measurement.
{"formula": "Na2BaSnO4", "space_group": "I-42m", "property": "refractive index and optical absorption", "method": {"name": "r²SCAN by independent particles, moved to HSE06's gap, without excitons, local fields, phonons or spin–orbit coupling", "program": "dft", "known_error": "In our tests on 54 crystals with direct gaps over 1.2 eV, it missed the refractive index measured below the gap by 3% on average, while Abbe numbers were about a quarter too high, and absorption near the edge was often only half the measured."}, "notes": ["The remaining notes are on the crystal's structure and ground state.", "The gap in r²SCAN is typically 20 to 30% too narrow, by our tests."], "structure": {"cell": {"a": 5.915, "c": 7.315}, "sites": [["Na", "4d", 0, 0.5, 0.25], ["Ba", "2a", 0, 0, 0], ["Sn", "2b", 0, 0, 0.5], ["O", "8i", 0.1969, 0.1969, 0.3524]], "relaxed_in": "r²SCAN", "starting_structure": "a calculated one from the Alexandria database"}, "values": {"refractive_index_at_long_wavelengths": 1.78, "electronic_permittivity": 3.17, "refractive_index_at_589_nm": 1.82, "refractive_index_at_589_nm_by_polarisation": {"across c": 1.81, "along c": 1.83}, "birefringence_at_long_wavelengths": 0.011, "birefringence_at_589_nm": 0.014, "abbe_number": 29, "onset_of_direct_absorption_at_1_per_μm_eV": 4.23, "onset_above_band_gap_eV": 0.03, "onset_of_direct_absorption_at_10_per_μm_eV": 4.75, "direct_absorption_at_589_nm_per_μm": 0, "efficiency_of_an_ideal_solar_cell_0.5_μm_thick_by_direct_absorption_percent": 0.0}, "ground_state": {"method": "r²SCAN", "program": "dft", "energy_above_hull_meV_per_atom": 65, "magnetic_order": "none"}, "notes_on_the_results": {"notes": ["Every transition is moved up by 0.98 eV, which makes the least direct gap 4.20 eV, as in HSE06. That is also its band gap.", "The transition across r²SCAN's least direct gap, at Γ, is allowed: its Kane energy 2|p|²/m is 2.06 eV, as a mean over polarisations (0.00 across c and 6.2 along c).", "Some polarisation reaches 1 per μm at 4.20 eV, and at 4.36 eV all of them do, a spread of 0.16 eV. By axis, it is first reached at 4.36 eV across c and 4.20 eV along c.", "Up to 11 eV, the mean ε₂, smoothed by 0.1 eV, has peaks of 3.1 at 6.4 eV, 4.8 at 8.4 eV and 3.7 at 10.1 eV.", "The onsets share the error of HSE06's gap. In our tests on crystals other than halides to which it gave 4 to 6 eV, HSE06 missed 14 measured band gaps by 0.4 eV on average, nearly always too narrow, and 28 edges of absorption by as much, either way."]}, "run_times": {"this_property": ["HSE06 single point with band energies (8 atoms, 75 k-points, bands at 4 k-points): 16 s on 16 vCPUs (Intel Xeon).", "r²SCAN single point with independent-particle optics (8 atoms, 5×5×5 k-mesh, 65 bands, k·p interpolation between the k-points): 38 s on 4 vCPUs (Intel Xeon).", "r²SCAN single point with independent-particle optics (8 atoms, 5×5×5 k-mesh, 1 k-point for the optics, 19 empty bands): 16 s on 4 vCPUs (Intel Xeon).", "Together these used 7.9 vCPU-minutes."]}}